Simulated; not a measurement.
{"formula": "La2TiPt4Si3", "space_group": "P-4m2", "property": "relaxed structure and formation energy", "method": {"name": "r²SCAN", "program": "dft", "known_error": "On alloys and other crystals with few anions or none in our tests, it missed measured formation enthalpies by 0.05 eV per atom and volumes by 1.5% on average. Its competing phases and elements may have used any of our builds. Put on one zero, their energies agreed within 0.13 meV per atom in nine of ten, but about one magnetic run in fifty ended in another state."}, "notes": ["A learned potential took the relaxation's first steps, and DFT finished it. No distortion of lower symmetry was looked for, except any that an order of spins or orbitals brings, so the crystal may be unstable against one.", "The values with spin–orbit coupling rest on a further run, with no atom moved. All the others leave it out.", "The hull is built from a list of measured and predicted phases of these elements, in the same method. Most of those were relaxed by a learned potential and then loosely by DFT, which in a few left the potential's cell as it was.", "In our tests the cohesive energies of 22 transition metals missed by 0.4 eV per atom on average, and a compound carries its elements' errors in proportion.", "The states at the Fermi level are averaged over about 0.1 eV.", "A label such as Pt1 counts that element's sites, in the structure's order.", "Our list of phases has no other structure of this formula, so none was compared."], "structure": {"cell": {"a": 4.319, "c": 10.025}, "sites": [["La", "2g", 0, 0.5, 0.2517], ["Ti", "1a", 0, 0, 0], ["Pt", "1c", 0.5, 0.5, 0.5], ["Pt", "1d", 0, 0, 0.5], ["Pt", "2g", 0, 0.5, 0.8665], ["Si", "1b", 0.5, 0.5, 0], ["Si", "2g", 0, 0.5, 0.6254]], "relaxed_in": "r²SCAN", "before_relaxation": {"source": "a calculated one from the Alexandria database", "space_group": "P-4m2", "cell": {"a": 4.338, "c": 10.038}, "sites": [["La", "2g", 0, 0.5, 0.2514], ["Ti", "1a", 0, 0, 0], ["Pt", "1c", 0.5, 0.5, 0.5], ["Pt", "1d", 0, 0, 0.5], ["Pt", "2g", 0, 0.5, 0.8662], ["Si", "1b", 0.5, 0.5, 0], ["Si", "2g", 0, 0.5, 0.6253]]}}, "values": {"formation_energy_eV_per_atom": -1.161, "energy_above_hull_meV_per_atom": 28, "cohesive_energy_eV_per_atom": 6.09, "band_gap_eV": 0.0, "states_at_fermi_level_per_eV_per_atom": 0.53, "unenhanced_sommerfeld_coefficient_mJ_per_K2_per_mol_of_atoms": 1.25, "density_g_per_cm3": 10.57, "volume_Å3_per_atom": 18.7, "magnetic_order": "none", "formation_energy_with_spin_orbit_eV_per_atom": -1.153, "band_gap_with_spin_orbit_eV": 0.0, "states_at_fermi_level_with_spin_orbit_per_eV_per_atom": 0.55, "dimensions_of_bonding": 3, "is_polar": false, "nearest_neighbours_Å": {"Pt–Si": 2.42, "Ti–Pt": 2.54, "La–Pt": 3.28}, "neighbours": {"La": "8 Pt (4 at 3.28 and 4 at 3.30 Å), 6 Si (4 at 3.29 and 2 at 3.32 Å) and 2 Ti at 3.32 Å [1 more Si at 3.75 Å]", "Ti": "4 Pt at 2.54 Å, 4 Si at 3.05 Å and 4 La at 3.32 Å", "Pt1 and Pt2": "4 Si at 2.50 Å, 4 Pt at 3.05 Å and 4 La at 3.30 Å", "Pt3": "3 Si (1 at 2.42 and 2 at 2.54 Å), 2 Ti at 2.54 Å and 4 La at 3.28 Å", "Si1": "4 Pt at 2.54 Å, 4 Ti at 3.05 Å and 4 La at 3.32 Å [distorted cuboctahedron]", "Si2": "5 Pt (1 at 2.42 and 4 at 2.50 Å) and 4 La at 3.29 Å [1 more La at 3.75 Å]"}, "shortest_distances_of_other_pairs_Å": {"Si–Si": 3.96}, "lowest_mixture_of_other_formulas": [{"formula": "LaPt2Si", "space_group": "Cmcm", "share_of_atoms": 0.4, "formation_energy_eV_per_atom": -1.232, "structure_is_from": "OQMD"}, {"formula": "LaPtSi", "space_group": "I4_1md", "share_of_atoms": 0.3, "formation_energy_eV_per_atom": -1.249, "structure_is_from": "the Materials Project"}, {"formula": "TiPtSi", "space_group": "Pnma", "share_of_atoms": 0.3, "formation_energy_eV_per_atom": -1.069, "structure_is_from": "the Materials Project"}], "energy_above_that_mixture_meV_per_atom": 28}, "notes_on_the_results": {"notes": ["The formation energy is relative to double hcp La, ω-Ti (lower in r²SCAN than its usual form), fcc Pt and diamond Si.", "No lower state came from starting with parallel or opposed spins. The first, coarse run had moments, which died in the relaxation."]}, "run_times": {"relaxation_and_ground_state": ["The learned potential PET-MAD, first guess at the structure, which DFT may not use (10 atoms): 16 s on 4 vCPUs (AMD EPYC).", "r²SCAN single point, 9 runs (10 atoms): from 11 s (200 k-points, light settings) to 27 s (192 k-points, spin-polarised, light settings) on 4 vCPUs, summing to 2.7 min.", "r²SCAN single point, 3 runs (20 atoms, spin-polarised, light settings): from 19 s (100 k-points) to 34 s (98 k-points) on 16 vCPUs (AMD EPYC), summing to 76 s.", "r²SCAN relaxation, 2 runs (10 atoms, 196 k-points, spin-polarised, 7 steps): 16 to 27 s each on 16 vCPUs (AMD EPYC).", "r²SCAN single point with band energies (10 atoms, 256 k-points, bands at 126 k-points): 13 s on 16 vCPUs (AMD EPYC).", "r²SCAN single point with density of states (10 atoms, 147 k-points, 1,176-point k-mesh for the density of states): 25 s on 4 vCPUs (AMD EPYC).", "r²SCAN+SOC single point with density of states (10 atoms, 147 k-points, 1,176-point k-mesh for the density of states): 48 s on 16 vCPUs (AMD EPYC).", "Together these used 62 vCPU-minutes."]}}